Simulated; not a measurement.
{"formula": "Sr18Fe6Ru3O34", "space_group": "C2/m", "property": "relaxed structure and formation energy", "method": {"name": "r²SCAN+U (U = 2.5 eV on Fe)", "program": "dft", "known_error": "On oxides and halides with a U in our tests, it missed measured formation enthalpies by 0.03 eV per atom and volumes by 1% on average. Its competing phases and elements may have used any of our builds. Put on one zero, their energies agreed within 0.13 meV per atom in nine of ten, but about one magnetic run in fifty ended in another state."}, "notes": ["A learned potential took the relaxation's first steps, and DFT finished it. No distortion of lower symmetry was looked for, except any that an order of spins or orbitals brings, so the crystal may be unstable against one.", "The hull is built from a list of measured and predicted phases of these elements, in the same method. Most of those were relaxed by a learned potential and then loosely by DFT, which in a few left the potential's cell as it was.", "The energies of the metals with a U, and of O₂, F₂ and Cl₂, each have a shift that is fitted to measured formation enthalpies.", "The states at the Fermi level are averaged over about 0.1 eV.", "A label such as Sr1 counts that element's sites, in the structure's order.", "The formation energy is relative to fcc Sr (ferromagnetic in r²SCAN, unlike the real metal; the moments lower that metal by about 8 meV per Sr atom), Fe's fitted energy, hcp Ru and O₂'s fitted energy.", "The calculation leaves out spin–orbit coupling, which is strong on Ru, and can change or remove the moments, and with them the order and any gap.", "r²SCAN+U can choose the wrong magnetic order, or give one to a crystal that really has none."], "caution": "Some of these results are doubtful; see the notes after them.", "values": {"formation_energy_eV_per_atom": -2.536, "energy_above_hull_meV_per_atom": 33, "band_gap_eV": 0.0, "states_at_fermi_level_per_eV_per_atom": 0.06, "unenhanced_sommerfeld_coefficient_mJ_per_K2_per_mol_of_atoms": 0.13, "density_g_per_cm3": 5.34, "volume_Å3_per_atom": 14.07, "magnetic_order": "antiferromagnetic", "kind_of_order_is_decided_in_this_method": true, "net_moment_μB_per_formula_unit": 0.0, "dimensions_of_bonding": 3, "is_polar": false, "nearest_neighbours_Å": {"Fe–O": 1.89, "Ru–O": 1.9, "Sr–O": 2.34}, "neighbours": {"Sr1 and Sr6": "7 O at 2.35 to 2.70 Å", "Sr2, Sr4 and Sr5": "9 O at 2.45 to 2.87 Å", "Sr3": "9 O (1 at 2.34 and 8 at 2.71 to 2.86 Å)", "Sr7 and Sr8": "9 O at 2.51 to 2.87 Å", "Sr9": "9 O at 2.63 to 2.79 Å", "Fe1": "6 O at 1.89 to 2.17 Å [FeO₆ octahedron, uneven bonds]", "Fe2 and Fe3": "5 O at 1.89 to 2.07 Å [FeO₅ square pyramid]", "Ru1 and Ru2": "6 O at 1.90 to 2.01 Å [RuO₆ octahedron]", "O1 and O7": "2 Ru at 1.93 Å (179 to 180° apart) and 4 Sr at 2.72 to 2.83 Å", "O2, O8, O9 and O18": "2 Fe at 1.89 to 1.96 Å (159 to 180° apart) and 4 Sr at 2.50 to 2.87 Å", "O3, O13 and O14": "1 Ru at 1.90 to 1.97 Å, 1 Fe at 1.89 to 2.04 Å (Ru–O–Fe 177 to 179°) and 4 Sr at 2.63 to 2.71 Å", "O4, O10, O12, O15 and O17": "1 Fe at 1.98 to 2.07 Å and 5 Sr at 2.35 to 2.77 Å", "O5 and O11": "1 Ru at 2.00 to 2.01 Å and 5 Sr (1 at 2.45 to 2.48 and 4 at 2.81 to 2.87 Å)", "O6": "1 Fe at 2.17 Å and 5 Sr (1 at 2.34, 2 at 2.65 and 2 at 2.79 Å)", "O16": "1 Ru at 1.95 Å and 5 Sr (1 at 2.58, 2 at 2.82 and 2 at 2.83 Å)"}, "shortest_distances_of_other_pairs_Å": {"Sr–Fe": 3.22, "Sr–Ru": 3.34, "Sr–Sr": 3.56, "Fe–Fe": 3.78, "Fe–Ru": 3.86, "Ru–Ru": 3.86}, "lowest_mixture_of_other_formulas": [{"formula": "Sr4FeRuO8", "space_group": "Cmmm", "share_of_atoms": 0.643, "formation_energy_eV_per_atom": -2.541, "structure_is_from": "the Materials Project"}, {"formula": "Sr3Fe2O6", "space_group": "I4/mmm", "share_of_atoms": 0.288, "formation_energy_eV_per_atom": -2.55, "structure_is_from": "the Materials Project"}, {"formula": "SrO", "space_group": "Fm-3m", "share_of_atoms": 0.066, "formation_energy_eV_per_atom": -3.05, "structure_is_from": "the Materials Project"}, {"formula": "Ru", "share_of_atoms": 0.003}], "energy_above_that_mixture_meV_per_atom": 33}, "structure": {"cell": {"a": 39.925, "b": 3.858, "c": 11.656, "beta": 107.01}, "sites": [["Sr", "4i", 0.115, 0, 0.7795], ["Sr", "4i", 0.1167, 0, 0.1067], ["Sr", "4i", 0.1187, 0, 0.4626], ["Sr", "4i", 0.214, 0, 0.2035], ["Sr", "4i", 0.2156, 0, 0.5587], ["Sr", "4i", 0.2178, 0, 0.8859], ["Sr", "4i", 0.4515, 0, 0.7725], ["Sr", "4i", 0.4533, 0, 0.1319], ["Sr", "4i", 0.4534, 0, 0.4523], ["Fe", "4i", 0.0006, 0, 0.3385], ["Fe", "4i", 0.3327, 0, 0.3353], ["Fe", "4i", 0.3346, 0, 0.9995], ["Ru", "2a", 0, 0, 0], ["Ru", "4i", 0.333, 0, 0.6666], ["O", "2b", 0, 0.5, 0], ["O", "2c", 0, 0, 0.5], ["O", "4i", 0.0014, 0, 0.1642], ["O", "4i", 0.0535, 0, 0.7238], ["O", "4i", 0.0526, 0, 0.0495], ["O", "4i", 0.0574, 0, 0.389], ["O", "4i", 0.1675, 0, 0.3341], ["O", "4i", 0.1661, 0, 0.9699], ["O", "4i", 0.1684, 0, 0.6958], ["O", "4i", 0.2787, 0, 0.2675], ["O", "4i", 0.2805, 0, 0.6165], ["O", "4i", 0.2821, 0, 0.9606], ["O", "4i", 0.3313, 0, 0.4959], ["O", "4i", 0.3335, 0, 0.8359], ["O", "4i", 0.3842, 0, 0.3729], ["O", "4i", 0.384, 0, 0.7179], ["O", "4i", 0.3864, 0, 0.0599], ["O", "4i", 0.4984, 0, 0.6683]], "relaxed_in": "r²SCAN+U (U = 2.5 eV on Fe)", "before_relaxation": {"source": "a calculated one from the Materials Project", "space_group": "C2/m", "cell": {"a": 40.028, "b": 3.92, "c": 11.769, "beta": 106.95}, "sites": [["Sr", "4i", 0.1152, 0, 0.7815], ["Sr", "4i", 0.1172, 0, 0.1085], ["Sr", "4i", 0.1179, 0, 0.4575], ["Sr", "4i", 0.2144, 0, 0.2069], ["Sr", "4i", 0.2151, 0, 0.5568], ["Sr", "4i", 0.2177, 0, 0.8851], ["Sr", "4i", 0.4517, 0, 0.777], ["Sr", "4i", 0.4526, 0, 0.1297], ["Sr", "4i", 0.4534, 0, 0.4522], ["Fe", "4i", 0.0006, 0, 0.3356], ["Fe", "4i", 0.3334, 0, 0.3355], ["Fe", "4i", 0.3339, 0, 0.9986], ["Ru", "2a", 0, 0, 0], ["Ru", "4i", 0.333, 0, 0.6667], ["O", "2b", 0, 0.5, 0], ["O", "2c", 0, 0, 0.5], ["O", "4i", 0.0008, 0, 0.1656], ["O", "4i", 0.0533, 0, 0.7244], ["O", "4i", 0.0535, 0, 0.0512], ["O", "4i", 0.056, 0, 0.3844], ["O", "4i", 0.1674, 0, 0.3337], ["O", "4i", 0.1665, 0, 0.9748], ["O", "4i", 0.1677, 0, 0.6936], ["O", "4i", 0.2794, 0, 0.2674], ["O", "4i", 0.2796, 0, 0.6168], ["O", "4i", 0.2817, 0, 0.9637], ["O", "4i", 0.3322, 0, 0.4973], ["O", "4i", 0.3334, 0, 0.8352], ["O", "4i", 0.3853, 0, 0.372], ["O", "4i", 0.3854, 0, 0.7181], ["O", "4i", 0.3861, 0, 0.0629], ["O", "4i", 0.4992, 0, 0.6675]]}}, "notes_on_the_results": {"notes": ["Through its 7 to 9 O, each Sr shares faces with 2 to 5 Sr, 0 to 4 Fe and 0 to 2 Ru, edges with 4 to 7 Sr and 0 to 4 Fe, and corners with 6 to 8 Sr, 0 to 1 Fe and 0 to 1 Ru. Through its 6 O, Fe1 shares faces with 8 Sr, and corners with 2 Sr, 3 Fe (Fe–O–Fe 174 to 180°) and 1 Ru. Through their 5 O, Fe2 and Fe3 each share faces with 4 Sr, edges with 4 Sr, and corners with 2 Sr, 2 Fe (Fe–O–Fe 159°) and 1 Ru. Through its 6 O, each Ru shares faces with 8 Sr, and corners with 2 Sr, 2 Fe and 2 Ru (Ru–O–Ru 179 to 180°).", "No other structure of this formula was found to lie lower.", "Occupations of the d shells' natural orbitals, out of 1 for each spin, with U = 2.5 eV on Fe: Fe1, majority 1.00 × 3, 0.99, 0.98 and minority 0.29, 0.26, 0.12, 0.11, 0.10; Fe2, majority 1.00 × 3, 0.99, 0.98 and minority 0.31, 0.20, 0.17, 0.13, 0.12; Fe3, majority 1.00 × 3, 0.98 × 2 and minority 0.31, 0.20, 0.18, 0.13, 0.12.", "The electrons with a U may settle in several states, and this is the lowest that a search found in this cell.", "The crystal comes out as a metal with its U, which suits insulators: a U favours moments, and an order of charges or orbitals that would open a gap can be missed."]}, "run_times": {"relaxation_and_ground_state": ["The learned potential PET-OMat, first guess at the structure, which DFT may not use (61 atoms): 11 s on 4 vCPUs (Intel Xeon).", "r²SCAN+U single point, 78 runs: from 20 s (61 atoms, 40 k-points, light settings) to 9.2 min (122 atoms, 30 k-points, spin-polarised, light settings) on 16 vCPUs, summing to 2.7 h.", "r²SCAN+U search for the lowest filling of the orbitals, 2 runs (spin-polarised, light settings): 1.9 min (122 atoms, 4 k-points) and 5.3 min (61 atoms, 10 k-points) on 16 vCPUs (AMD EPYC).", "r²SCAN+U relaxation, 5 runs (spin-polarised): from 2.4 min (61 atoms, 60 k-points, 7 steps) to 9.1 min (122 atoms, 40 k-points, 6 steps) on 16 vCPUs, summing to 28 min.", "r²SCAN+U single point with band energies (122 atoms, 64 k-points, bands at 107 k-points, spin-polarised): 20 min on 16 vCPUs (AMD EPYC).", "Together these used 58 vCPU-hours."]}}